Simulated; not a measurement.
{"formula": "LiSi2As3", "space_group": "Cc", "property": "relaxed structure and formation energy", "method": {"name": "r²SCAN", "program": "dft", "known_error": "On compounds other than oxides and halides in our tests, it missed measured formation enthalpies by 0.06 eV per atom and volumes by 1.6% on average. Its competing phases and elements may have used any of our builds. Put on one zero, their energies agreed within 0.13 meV per atom in nine of ten, but about one magnetic run in fifty ended in another state."}, "notes": ["A learned potential took the relaxation's first steps, and DFT finished it. No distortion of lower symmetry was looked for, except any that an order of spins or orbitals brings, so the crystal may be unstable against one.", "The hull is built from a list of measured and predicted phases of these elements, in the same method. Most of those were relaxed by a learned potential and then loosely by DFT, which in a few left the potential's cell as it was.", "A label such as Si1 counts that element's sites, in the structure's order.", "The formation energy is relative to bcc Li, diamond Si and black As (not its usual form).", "Our list of phases has no other structure of this formula, so none was compared."], "structure": {"cell": {"a": 6.758, "b": 11.993, "c": 6.653, "beta": 107.92}, "sites": [["Li", "4a", 0, 0.0748, 0], ["Si", "4a", 0.0032, 0.2572, 0.5114], ["Si", "4a", 0.4757, 0.0862, 0.5086], ["As", "4a", 0.113, 0.4244, 0.3856], ["As", "4a", 0.12, 0.1009, 0.3817], ["As", "4a", 0.1243, 0.2542, 0.8923]], "relaxed_in": "r²SCAN", "before_relaxation": {"source": "a calculated one from the Alexandria database", "space_group": "Cc", "cell": {"a": 6.824, "b": 12.124, "c": 6.716, "beta": 107.87}, "sites": [["Li", "4a", 0, 0.0732, 0], ["Si", "4a", 0.0021, 0.2583, 0.5134], ["Si", "4a", 0.4746, 0.0866, 0.5101], ["As", "4a", 0.1139, 0.4252, 0.3875], ["As", "4a", 0.1183, 0.1023, 0.3806], ["As", "4a", 0.1227, 0.2528, 0.8951]]}}, "values": {"formation_energy_eV_per_atom": -0.265, "energy_above_hull_meV_per_atom": 32, "cohesive_energy_eV_per_atom": 3.52, "band_gap_eV": 0.9, "gap_is_direct": false, "least_direct_gap_eV": 1.08, "density_g_per_cm3": 3.73, "volume_Å3_per_atom": 21.38, "magnetic_order": "none", "dimensions_of_bonding": 3, "is_polar": true, "nearest_neighbours_Å": {"Si–As": 2.3, "Li–As": 2.44}, "neighbours": {"Li": "4 As (1 at 2.44, 1 at 2.47 and 2 at 2.49 Å) [LiAs₄ tetrahedron, angles 99 to 118°]", "Si1": "4 As at 2.30 to 2.44 Å [SiAs₄ tetrahedron]", "Si2": "4 As (1 at 2.30, 1 at 2.39 and 2 at 2.40 Å) [SiAs₄ tetrahedron, angles 104 to 114°]", "As1": "3 Si (1 at 2.38, 1 at 2.39 and 1 at 2.40 Å) and 1 Li at 2.49 Å", "As2": "2 Si at 2.30 Å and 2 Li at 2.44 and 2.47 Å", "As3": "3 Si (1 at 2.40, 1 at 2.41 and 1 at 2.44 Å) and 1 Li at 2.49 Å"}, "shortest_distances_of_other_pairs_Å": {"Li–Si": 3.74, "Li–Li": 3.78, "Si–Si": 3.79}, "lowest_mixture_of_other_formulas": [{"formula": "Li3Si3As7", "space_group": "P2_1/m", "share_of_atoms": 0.433, "formation_energy_eV_per_atom": -0.363, "structure_is_by_analogy": true}, {"formula": "SiAs", "space_group": "Cmc2_1", "share_of_atoms": 0.4, "formation_energy_eV_per_atom": -0.124, "structure_is_by_analogy": true}, {"formula": "Li2SiAs2", "space_group": "P2_12_12_1", "share_of_atoms": 0.167, "formation_energy_eV_per_atom": -0.541, "structure_is_from": "our own calculations"}], "energy_above_that_mixture_meV_per_atom": 32}, "notes_on_the_results": {"notes": ["Through its 4 As, Li shares corners with 2 Li (Li–As–Li 101°) and 10 Si. Through its 4 As, each Si shares corners with 5 Li and 7 Si (Si–As–Si 105 to 116°).", "The relaxed crystal is itself among the listed phases, one from Alexandria.", "No moments survive from a start with parallel spins.", "The band gap is indirect, from Γ to a point near k = (0.33, 1, −0.33). The least direct gap lies at the zone-boundary point k = (0, 1, 0). Here k is in the reciprocal axes of the conventional cell.", "At its size, the gap in r²SCAN is typically 20 to 40% too narrow, by our tests, and can be under half the real one."]}, "run_times": {"relaxation_and_ground_state": ["The learned potential PET-MAD, first guess at the structure, which DFT may not use (12 atoms): 13 s on 4 vCPUs (AMD EPYC).", "r²SCAN single point, 2 runs (12 atoms): 21 s (36 k-points, spin-polarised) and 33 s (180 k-points) on 4 vCPUs (Intel Xeon 6975P-C).", "r²SCAN relaxation (12 atoms, 80 k-points, 7 steps): 25 s on 4 vCPUs (Intel Xeon 6975P-C).", "r²SCAN single point with band energies, 2 runs (12 atoms, 96 k-points): 25 s (bands at 17 k-points) and 44 s (bands at 151 k-points) on 4 vCPUs (Intel Xeon 6975P-C).", "r²SCAN single point with band energies (12 atoms, 96 k-points, bands at 20 k-points): 6 s on 16 vCPUs (AMD EPYC).", "Together these used 12 vCPU-minutes."]}}